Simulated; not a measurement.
{"step": "Si–H + NH₃ → Si–NH₂ + H₂", "site": "a dangling bond on Si, backed by two O and one Si", "place": "1.4 Å into the amorphous SiO₂ from interface 1, Si(110) under SiO₂", "stack": "SiO₂ on Si(110)", "series": ["a molecule that takes the H off one passivated site (at H123, a dangling bond on Si, backed by two O and one Si) in a stack of SiO₂ on Si(110), by the molecule", "X–H + NH₃ → X–NH₂ + H₂ (X is the site's own atom), at the dangling bond that H123 leaves in a stack of SiO₂ on Si(110), and in stacks of the same bonding, by the channel's share of Ge"], "model": "The clean cell has 231 atoms and is 10.9 × 11.5 Å in the plane. It repeats 19 Å of Si and 12 Å of amorphous SiO₂, with no vacuum. In the plane the Si has r²SCAN's lattice constant (a = 5.444 Å). The film is one small, fully bonded network of about 2.3 g/cm³, which stands in for the glass. The channel's atoms with one, two and three bonds to O number 10, 1 and 0 at interface 1, and 10, 0 and 0 at interface 2. The cell is one of 48 networks that were annealed by switching bonds under a model of springs, with six H atoms on chosen sorts of site. The learned potential PET-MAD relaxed the lowest, and r²SCAN chose among eight for a low energy, a clean gap, a small field in the channel and a usual density. The cell was aged until 47 anneals and pushes with PET-MAD proposed nothing that r²SCAN put 0.01 eV lower. r²SCAN then relaxed its atoms and its period. A real interface has many local structures, and this is only one.", "method": "Plane-wave PAW DFT in our DFT code, with waves that fade out about a cutoff of 510 eV and end at 561, the one k-point (¼, ¼, ¼) and 0.01 eV of Gaussian smearing. A model of springs sketched routes for this step, with its possible partners and the sides from which they meet. A learned potential followed those, and proposed 2 routes. The meta-GGA r²SCAN took a single point at each one's top, and relaxed the ends of each, with all atoms free in a fixed lattice. It ran a climbing-image nudged elastic band of five inner images on 1 of them. The screened hybrid HSE06 then relaxed that route's ends and band again. The values in the double range-separated hybrid HISS are single points on HSE06's structures. The values in r²SCAN+rVV10 and the GGA RPBE are single points on r²SCAN's structures. The periodic images of each stage's fitted dipole are removed by this study's own model of layered dielectrics. Every functional's start, top and end were solved with a search for lower electronic states. This is one step at one site of one model, and another mechanism can be lower. The energies have no vibrations, tunnelling or temperature.", "known_errors": "Against 10 measured activation energies of H₂'s reaction with dangling bonds and of the H's loss, with zero-point terms, HSE06 was 0.35 eV off on average (16% of their size). That missed our marks, but beat predicting no change between like cases. The others' mean misses were: HISS 0.36 eV (17%), r²SCAN 0.39 eV (18%). At the Si and Ge of a channel, its barriers counted from H₂ in the gas were on average 0.33 eV too low (21%), and its energies to free an H atom 0.48 eV too high (18%). Some of the measured barriers count from H₂ dissolved in the oxide, which could move that first error by 0.1 eV (6%) either way. Those are all in Si, SiGe, SiC or SiO₂, and no other material's, passivant's or step's energy was checked. In 162 cases drawn at random, a wider search from another seed found a top over 0.1 eV lower in r²SCAN for 11, by up to 1.05 eV (65% of its barrier). In 124 cases, VASP's r²SCAN barrier on the same structures differed by 0.01 eV on average (0.9%).", "notes": ["In HSE06 and r²SCAN the program warned that an end may lie above its minimum, which would make the barrier from it too low.", "In HSE06 the path passes a well of at least 0.26 eV, so it is more than one step, and only one of its tops was climbed.", "In HSE06 the path dips at least 0.26 eV under its start on that side of the top, so the barrier from that dip is higher.", "In r²SCAN the path passes a well of at least 0.27 eV, so it is more than one step, and only one of its tops was climbed.", "In r²SCAN the path dips at least 0.27 eV under its start on that side of the top, so the barrier from that dip is higher."], "conventions": "The reaction energy is the end's less the start's. Each is this route's own local minimum, with the reactants or the products side by side, and their lowest form can lie well under it. Atoms keep their numbers in the clean stack, but for added ones and the site's own H, which follow those, and z runs across the layers. Each near atom is given in one periodic image, so a bond may cross the cell's edge. An IAO charge is an atom's charge in our DFT code's intrinsic atomic orbitals.", "bonds_in_HSE06": {"broken": ["Si122–H232", "N233–H236"], "formed": ["Si122–N233", "H232–H236"]}, "barrier_eV": {"HSE06": 0.85, "HISS": 0.96, "r²SCAN": 0.84, "r²SCAN+rVV10": 0.84, "RPBE": 0.79}, "reverse_barrier_eV": {"HSE06": 2.04, "HISS": 2.18, "r²SCAN": 2.08, "r²SCAN+rVV10": 2.07, "RPBE": 2.07}, "reaction_energy_eV": {"HSE06": -1.18, "HISS": -1.21, "r²SCAN": -1.24, "r²SCAN+rVV10": -1.23, "RPBE": -1.28}, "eV over the neutral passivated site alone and NH₃ in the gas": {"start": {"HSE06": 1.08, "HISS": 1.01, "r²SCAN": 0.85, "r²SCAN+rVV10": 0.58, "RPBE": 1.71}, "top": {"HSE06": 1.93, "HISS": 1.98, "r²SCAN": 1.69, "r²SCAN+rVV10": 1.43, "RPBE": 2.5}, "end": {"HSE06": -0.11, "HISS": -0.2, "r²SCAN": -0.39, "r²SCAN+rVV10": -0.65, "RPBE": 0.43}}, "agreement_of_the_functionals": {"spread_of_the_barrier": "0.17 eV, or 20% of HSE06's barrier", "all_give_the_reaction_energy_one_sign": true}, "paths": {"HSE06": {"distance_along_it_angstrom": [0.0, 1.62, 3.56, 5.07, 6.96, 8.11, 8.9], "uncorrected_energy_eV": [0.0, -0.06, -0.26, 0.85, -1.15, -1.18, -1.19], "lengths_angstrom": {"Si122–H232": [1.47, 1.49, 1.48, 1.81, 3.13, 2.92, 3.4], "Si122–N233": [2.71, 1.99, 1.84, 1.81, 1.7, 1.7, 1.7], "H232–H236": [2.05, 2.26, 2.41, 1.11, 0.75, 0.74, 0.74], "N233–H236": [1.01, 1.01, 1.02, 1.23, 2.5, 3.21, 2.71]}}, "r²SCAN": {"distance_along_it_angstrom": [0.0, 1.78, 3.24, 3.89, 5.31, 6.93, 8.22], "uncorrected_energy_eV": [0.0, -0.08, -0.2, -0.27, 0.83, -1.15, -1.25], "lengths_angstrom": {"Si122–H232": [1.47, 1.49, 1.48, 1.47, 1.8, 2.97, 3.21], "Si122–N233": [2.71, 1.97, 1.86, 1.83, 1.81, 1.71, 1.71], "H232–H236": [2.03, 2.31, 2.41, 2.44, 1.12, 0.74, 0.74], "N233–H236": [1.01, 1.02, 1.02, 1.02, 1.23, 2.37, 2.87]}}}, "hydrogen's_vibrations_in_r²SCAN": {"moving_atoms_with_all_others_held": ["H232", "H236"], "harmonic_modes_per_cm": {"start": [809, 863, 988, 1239, 2213, 3496], "top": ["1310i", 803, 926, 1396, 1555, 1902], "end": [118, 219, 296, 410, 422, 4423]}, "zero_point_energy_to_add_eV": {"barrier": {"H": -0.188, "D": -0.133}, "reverse_barrier": {"H": 0.043, "D": 0.03}, "reaction_energy": {"H": -0.231, "D": -0.163}}}, "rates": {"about": "Estimates as (kT/h) exp(−barrier/kT), with any zero-point term above, and with no entropy or tunnelling. They are for atoms that already lie as at that end, so the supply of a reactant isn't in them. A barrier under 0.15 eV has none, nor has a path with no top between its ends, or an end that is held or that lies over a dip. The isotope ratio is from the harmonic partition functions of the modes above. An error of 0.1 eV is a factor of 18 at 125 °C, and of 6 at 400 °C.", "reverse at 125 °C": {"log10_per_second": {"HSE06": -13.4, "HISS": -15.2, "r²SCAN": -14.0, "r²SCAN+rVV10": -13.8, "RPBE": -13.8}, "spread_in_decades": 1.8, "rate_over_that_with_D_for_every_moving_H": 1.7}, "reverse at 400 °C": {"log10_per_second": {"HSE06": -2.4, "HISS": -3.5, "r²SCAN": -2.7, "r²SCAN+rVV10": -2.7, "RPBE": -2.7}, "spread_in_decades": 1.1, "rate_over_that_with_D_for_every_moving_H": 1.9}}, "electrons_in_HSE06": {"gap of Si, eV": 1.13, "start": {"iao_charges": {"H232": -0.17, "N233": -0.8, "H234": 0.3, "H235": 0.3, "H236": 0.29, "Si122": 1.21}}, "top": {"iao_charges": {"H232": -0.3, "N233": -0.83, "H234": 0.31, "H235": 0.33, "H236": 0.25, "Si122": 1.42}}, "end": {"iao_charges": {"H232": 0.01, "N233": -0.94, "H234": 0.3, "H235": 0.31, "H236": -0.01, "Si122": 1.43}}}, "ends_in_HSE06": {"start": [{"atom": "H232", "bonds_angstrom": {"Si122": 1.472}}, {"atom": "N233", "bonds_angstrom": {"H236": 1.006, "H234": 1.008, "H235": 1.009}, "bond_angles_degrees": [107.2, 109.3, 109.6]}, {"atom": "H234", "bonds_angstrom": {"N233": 1.008}}, {"atom": "H235", "bonds_angstrom": {"N233": 1.009}}, {"atom": "H236", "bonds_angstrom": {"N233": 1.006}}, {"atom": "Si122", "bonds_angstrom": {"H232": 1.472, "O228": 1.618, "O189": 1.629, "Si113": 2.353}, "bond_angles_degrees": [102.1, 104.5, 108.8, 109.3, 113.9, 118.2]}], "end": [{"atom": "H232", "bonds_angstrom": {"H236": 0.744}}, {"atom": "N233", "bonds_angstrom": {"H234": 1.009, "H235": 1.011, "Si122": 1.702}, "bond_angles_degrees": [109.4, 113.0, 113.7]}, {"atom": "H234", "bonds_angstrom": {"N233": 1.009}}, {"atom": "H235", "bonds_angstrom": {"N233": 1.011}}, {"atom": "H236", "bonds_angstrom": {"H232": 0.744}}, {"atom": "Si122", "bonds_angstrom": {"O228": 1.614, "O189": 1.619, "N233": 1.702, "Si113": 2.318}, "bond_angles_degrees": [101.4, 106.6, 107.2, 112.1, 114.1, 114.3]}]}, "near_atoms_in_HSE06_angstrom": {"start": {"H236": [-1.48, 0.47, -1.36], "H232": [0.32, 0.31, -0.42], "N233": [-1.4, -0.41, -1.84], "Si122": [1.25, -0.04, -1.5], "H234": [-2.27, -0.63, -2.3], "H235": [-1.24, -1.14, -1.16], "O202": [-1.13, -1.84, 0.85], "O163": [-1.86, 0.82, 1.59], "O228": [2.36, 1.13, -1.38], "O189": [1.81, -1.52, -1.1], "H129": [0.99, 1.2, 2.92], "Si130": [-2.21, -0.77, 1.43], "O175": [-3.4, -0.78, 0.31], "O128": [1.41, 2.06, 2.87], "O193": [-1.67, 2.23, -2.58], "Si113": [0.43, -0.11, -3.7], "Si159": [-1.51, -3.43, 0.8], "O207": [-3.53, 1.7, -0.83], "O205": [-1.65, -2.74, -2.94], "Si154": [2.68, 2.69, -1.59], "Si142": [-4.19, 0.23, -0.71], "O225": [0.08, -0.87, 4.06], "Si157": [2.64, -2.76, -1.69], "Si155": [-2.81, 2.9, -1.65], "O166": [-1.88, -3.92, -0.67], "Si118": [-0.75, 1.94, -3.92], "O160": [3.81, 1.27, 1.98], "Si117": [-0.64, -2.16, -4.12], "O176": [-4.27, -0.35, -2.22], "O178": [2.66, -1.07, 3.77], "Si137": [-2.23, -4.06, -2.22], "Si116": [-4.95, -0.07, -3.72]}, "top, those over 0.1 Å from the start": {"H236": [0.0, 0.0, 0.0], "H232": [1.05, 0.06, 0.36], "N233": [-0.64, -0.11, -1.05], "Si122": [1.13, -0.09, -1.44], "H234": [-1.14, 0.7, -1.41], "H235": [-1.12, -0.97, -1.27], "O202": [-1.06, -1.92, 0.99], "O228": [1.73, 1.4, -1.38], "H129": [1.23, 1.21, 2.07], "O175": [-3.24, -0.83, 0.24], "O128": [1.5, 1.8, 2.78], "O193": [-1.61, 2.12, -2.54], "Si113": [0.61, -0.07, -3.8], "O205": [-1.51, -2.5, -2.73], "Si154": [2.52, 2.77, -1.6], "Si142": [-4.09, 0.16, -0.75], "O160": [3.93, 1.27, 1.88], "Si117": [-0.62, -2.06, -4.07], "O176": [-4.11, -0.37, -2.27], "Si137": [-2.18, -3.88, -2.18]}, "end, those over 0.1 Å from the start": {"H236": [1.09, -0.41, 1.21], "H232": [1.67, -0.56, 1.64], "N233": [-0.49, -0.08, -0.97], "Si122": [1.06, -0.1, -1.67], "H234": [-1.0, 0.77, -1.16], "H235": [-1.06, -0.87, -1.22], "O202": [-1.02, -1.94, 0.99], "O163": [-1.75, 0.83, 1.61], "O228": [1.8, 1.25, -1.18], "O189": [1.78, -1.46, -1.19], "H129": [1.2, 1.21, 2.37], "Si130": [-2.05, -0.76, 1.41], "O175": [-3.17, -0.81, 0.21], "O128": [1.53, 2.0, 2.79], "Si113": [0.54, -0.04, -3.93], "O205": [-1.53, -2.5, -2.75], "Si154": [2.5, 2.66, -1.55], "Si142": [-4.06, 0.16, -0.75], "O160": [3.94, 1.27, 1.9], "O176": [-4.1, -0.37, -2.28], "Si137": [-2.19, -3.88, -2.18]}}, "run_times": ["r²SCAN relaxation in our DFT code (231 atoms): 48 s on 16 vCPUs (AMD EPYC).", "r²SCAN single point with a search for lower states in our DFT code, 4 runs (231 to 235 atoms): 91 to 150 s each on 16 vCPUs (AMD EPYC, Intel Xeon).", "sketches of the reaction's routes from a model of springs: 4 s on 2 vCPUs (AMD EPYC).", "searches for saddles and their ends with a learned potential, and not DFT (235 atoms): 174 s on one shared H100.", "r²SCAN single point in our DFT code, 2 runs (235 atoms): 80 to 168 s each on 16 vCPUs (Intel Xeon).", "r²SCAN relaxation of a reaction's end in our DFT code, 6 runs (235 atoms): 79 to 296 s each on 16 vCPUs (AMD EPYC, AMD EPYC 9755, Intel Xeon).", "r²SCAN elastic band in our DFT code (235 atoms): 1,547 s on 16 vCPUs (Intel Xeon).", "HSE06 relaxation in our DFT code (231 atoms): 241 s on 16 vCPUs (AMD EPYC).", "HSE06 single point with a search for lower states in our DFT code (231 atoms): 36 s on one H100.", "HSE06 relaxation of a reaction's end in our DFT code, 2 runs (235 atoms): 425 to 865 s each on 16 vCPUs (Intel Xeon).", "HSE06 elastic band in our DFT code (235 atoms): 2,955 s on 32 vCPUs (Intel Xeon).", "HSE06 single point with a search for lower states in our DFT code, 3 runs (235 atoms): 699 to 1,168 s each on 32 vCPUs (AMD EPYC, Intel Xeon).", "HISS single point with a search for lower states in our DFT code, 3 runs (235 atoms): 437 to 600 s each on 32 vCPUs (AMD EPYC, Intel Xeon).", "HISS single point with a search for lower states in our DFT code (231 atoms): 59 s on one H100.", "RPBE single point with a search for lower states in our DFT code, 4 runs (231 to 235 atoms): 56 to 224 s each on 16 vCPUs (AMD EPYC, Intel Xeon).", "r²SCAN+rVV10 single point with a search for lower states in our DFT code, 4 runs (231 to 235 atoms): 77 to 136 s each on 16 vCPUs (AMD EPYC, Intel Xeon).", "r²SCAN displacements of hydrogen in our DFT code, 3 runs (235 atoms): 217 to 351 s each on 16 vCPUs (AMD EPYC, Intel Xeon 6975P-C)."]}